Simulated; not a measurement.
{"material": "Fm-3m HfO₂(111), distorted by relaxation, on Fm-3m TaN(100)", "what": "A dielectric film's permittivity, and the inverse capacitance of its ideal interface, calculated in r²SCAN+rVV10", "check_against_measurements": "The interface capacitance from this method failed its check against measurements, so it is only an ideal, abrupt interface's and shouldn't be taken for a real device's. On six measured capacitors it did worse than guessing, being about 60 m²/F too low for two of amorphous Al₂O₃, for which sapphire stood in, and from 7 too low to 9 too high for the others. The permittivities were far better than guessing, but also missed the bars that were set beforehand: the static one through a few crystals with soft modes, and the electronic one narrowly.", "cell": {"method": "Both lattices are from r²SCAN+rVV10 in VASP, and the electrode is strained to fit the film. This is the pair's smallest fit, whose faces needn't be those that would grow. The learned potential PET-MAD, with D3's dispersion, relaxed 32 placings and chose the endings and how the two lie. r²SCAN+rVV10 in our DFT code then relaxed the stack to 0.01 eV/Å, within any symmetry that it nearly had, and with the electrode's last 3 Å held where that potential left it. The DFT runs have no spin. It wasn't searched for unstable modes, and nothing tests whether the two would react.", "film": {"bulk_lattice_lengths_A": [5.038, 5.038, 5.038], "atoms": 120, "thickness_between_outer_atoms_A": 22.7, "plane_at_the_interface_before_relaxing": "5 O"}, "electrode": {"bulk_lattice_lengths_A": [4.389, 4.389, 4.389], "atoms": 60, "thickness_between_outer_atoms_A": 10.2, "plane_at_the_interface_before_relaxing": "6 Ta and 6 N", "strain_in_the_plane": "−0.6% and −4.3%"}, "shortest_distance_across": "2.07 Å, from the electrode's Ta to the film's O"}, "warnings": ["Some of these results are doubtful; see the notes after them."], "definitions": "The permittivity is along the film's normal. For a film of thickness t, 1/C per area is t/(ε ε₀) plus this one interface's inverse capacitance, and a capacitor's other interface adds its own. t counts from where the film would begin if all its atoms had the density of its middle, and each Å by which that plane is moved into the film adds 11.29/ε m²/F. A negative value only means that the film acts thinner than t. The added oxide thickness is the same quantity in Å of SiO₂. The electrode's imperfect screening is included. A small part of that, the Fermi level's rise within its bands, was worked out from its levels outside the program. Here t counts from 0.81 Å above the electrode's highest atom. Our DFT code's own output counts t from the input's dielectric_boundary, midway between the two sides, and lacks that small part, so it prints another value.", "with_relaxed_ions": {"method": "r²SCAN+rVV10, on 5×3 k-points with 0.15 eV of Gaussian smearing. A charged sheet over the film draws in 3×10¹² electrons per cm², and the values come from a straight line through the potential's change in the film. The ions relax in its field, at 0 K, with the film free along its normal and in shear but clamped in its plane. Constant forces cancel those that the first relaxation left.", "program": "Our DFT code (PAW, 500 eV)", "known_error": "The permittivity was a median of 4% from measurements at room temperature, on 39 crystals, but four of the five measured above 30 came out 18 to 110% too high. The inverse capacitance failed its check, and in trials on about 40 stacks a thicker film, a tighter relaxation or an electrode's finer k-mesh moved it by up to 0.8 m²/F, but for one that then fell into another structure.", "warnings": ["Some of these results are doubtful; see the notes after them."], "why_null": "The film is too thin or uneven for one permittivity, which varies by 18% in its middle.", "errors_from_the_lines_bend_and_any_leak_alone": {"permittivity": 9.0, "inverse_capacitance_m2_per_F": 0.5}, "static_permittivity": null, "inverse_interface_capacitance_m2_per_F": -1.4, "added_oxide_thickness_A": -0.5, "notes_on_the_results": {"warnings": ["The gate stack's results may be inaccurate because the permittivity varies by 18.2% near the middle of the film. Use a thicker film of one material.", "So high a permittivity rests on a soft mode, and is very sensitive to the lattice and the temperature."]}}, "with_frozen_ions": {"method": "r²SCAN+rVV10, on 5×3 k-points with 0.15 eV of Gaussian smearing. A charged sheet over the film draws in 3×10¹² electrons per cm², and the values come from a straight line through the potential's change in the film. The ions are frozen.", "program": "Our DFT code (PAW, 500 eV)", "known_error": "The permittivity was 5% too high on average, against 36 measured crystals. This inverse capacitance wasn't compared with measurements. A k-mesh twice as fine moved it by up to 0.3 m²/F on ten electrodes. VASP repeated it within 0.5 on five of the six stacks that had a value in both codes.", "errors_from_the_lines_bend_and_any_leak_alone": {"permittivity": 0.02, "inverse_capacitance_m2_per_F": 0.09}, "electronic_permittivity": 4.86, "inverse_interface_capacitance_m2_per_F": -0.3, "added_oxide_thickness_A": -0.1}, "bulk_crystal": {"method": "The dielectric response of the film's bulk crystal in r²SCAN+rVV10, along the film's normal, at 0 K and in a fixed cell", "program": "our DFT code", "known_error": "Against measurements, the electronic value was 5% too high on average (41 crystals). The static one was a median of 5% off (43), but up to 60% too high where a mode is soft, and over three times too high in rutile.", "pressure_at_this_lattice_GPa": 1.4, "static_permittivity": 31.9, "electronic_permittivity": 4.93}, "structure": {"about": "As relaxed above. The first 120 atoms are the film's.", "cell_in_the_plane_A": [[0.0, 6.17], [-8.906, -3.085]], "symbols": "O Hf O O Hf O O Hf O O Hf O O Hf O O Hf O O Hf O O Hf O O Hf O O Hf O O Hf O O Hf O O Hf O O Hf O O Hf O O Hf O O Hf O O Hf O O Hf O O Hf O O Hf O O Hf O O Hf O O Hf O O Hf O O Hf O O Hf O O Hf O O Hf O O Hf O O Hf O O Hf O O Hf O O Hf O O Hf O O Hf O O Hf O O Hf O O Hf O O Hf O Ta N Ta N Ta N Ta N Ta N Ta N Ta N Ta N Ta N Ta N Ta N Ta N Ta N Ta N Ta N Ta N Ta N Ta N Ta N Ta N Ta N Ta N Ta N Ta N Ta N Ta N Ta N Ta N Ta N Ta N", "positions_A": "-5.44 0.56 39.85; -7.17 1.60 39.09; -7.21 -0.52 38.36; -7.16 1.53 36.97; -7.17 -0.45 36.18; -5.39 0.57 35.45; -7.16 -0.52 34.03; -5.42 0.60 33.23; -7.21 1.54 32.57; -5.44 0.61 31.04; -7.17 1.64 30.29; -7.23 -0.50 29.64; -7.16 1.56 28.20; -7.17 -0.38 27.38; -5.40 0.68 26.63; -7.10 -0.54 25.26; -5.52 0.60 24.46; -7.24 1.53 23.82; -5.33 0.88 22.27; -7.12 1.75 21.53; -7.15 -0.51 20.98; -6.87 1.45 19.47; -7.20 -0.27 18.28; -5.30 1.09 17.46; -1.86 0.47 39.90; -3.62 1.60 39.02; -3.65 -0.37 38.26; -3.61 1.71 36.85; -3.62 -0.44 36.17; -1.84 0.45 35.54; -3.61 -0.30 33.88; -1.85 0.60 33.23; -3.65 1.78 32.40; -1.85 0.46 31.15; -3.64 1.70 30.29; -3.63 -0.22 29.44; -3.60 1.86 27.98; -3.64 -0.30 27.35; -1.86 0.50 26.72; -3.64 -0.10 24.95; -1.85 0.78 24.31; -3.40 2.10 23.43; -1.83 0.57 22.22; -3.58 2.04 21.40; -3.77 0.18 20.41; -3.63 2.36 19.03; -3.70 -0.02 18.37; -2.02 0.87 17.66; -3.61 3.72 39.81; -5.43 -1.49 39.06; -5.38 2.61 38.33; -5.43 -1.50 36.93; -5.43 2.63 36.18; -3.64 3.78 35.35; -5.43 2.64 33.98; -3.63 3.71 33.23; -5.39 -1.46 32.51; -3.61 3.86 30.93; -5.42 -1.43 30.30; -5.38 2.68 29.55; -5.44 -1.40 28.13; -5.40 2.74 27.34; -3.73 3.98 26.47; -5.39 2.70 25.09; -3.65 3.89 24.38; -5.42 -1.38 23.52; -3.52 4.18 21.93; -5.23 -1.03 21.30; -5.47 3.04 20.81; -5.35 -1.20 19.05; -5.61 2.83 18.70; -3.17 4.50 17.24; -7.15 -2.57 39.88; -0.07 1.60 39.01; -8.96 2.74 38.25; -8.98 -1.35 36.84; -0.07 -0.44 36.17; -7.21 -2.58 35.50; -0.07 -0.28 33.86; -7.17 -2.50 33.24; -0.04 1.79 32.38; -7.15 -2.57 31.10; -0.07 1.67 30.31; -0.07 -0.22 29.43; -0.08 1.85 27.96; -0.07 -0.34 27.34; -7.19 -2.56 26.72; -0.09 -0.11 25.03; -7.15 -2.47 24.41; -0.17 2.01 23.56; -7.51 -2.64 22.44; -8.94 -1.28 21.51; -8.89 -3.13 20.45; -0.11 2.20 18.98; -9.19 3.10 18.47; -7.30 -2.44 18.01; -8.98 0.66 39.80; -1.85 4.70 39.10; -1.84 2.51 38.40; -1.85 4.57 37.01; -1.85 2.65 36.18; -0.05 3.80 35.34; -1.85 2.50 34.07; -0.06 3.70 33.23; -1.84 4.56 32.61; -0.07 3.89 30.93; -1.84 4.75 30.28; -1.84 2.54 29.69; -1.87 4.60 28.19; -1.83 2.71 27.35; 0.00 3.93 26.50; -1.88 2.64 25.32; -0.14 3.85 24.44; -1.84 4.73 23.79; -8.94 0.95 22.05; -1.70 4.89 21.35; -1.77 2.73 20.82; -1.88 4.93 19.30; -1.84 3.08 18.22; -8.76 1.37 17.52; -2.71 1.29 6.37; -4.20 2.84 6.00; -4.20 2.85 8.30; -2.72 1.31 8.55; -2.75 1.31 10.90; -4.19 2.87 10.51; -4.18 2.78 12.87; -2.69 1.24 13.10; -2.57 1.43 15.20; -4.23 2.80 15.11; -2.71 4.38 6.37; -4.20 -0.25 6.00; -4.20 -0.23 8.30; -2.72 4.40 8.55; -2.73 4.44 10.89; -4.22 -0.22 10.50; -4.23 -0.25 12.84; -2.76 4.38 13.11; -2.64 4.29 15.25; -4.17 -0.25 15.08; -5.68 1.29 6.37; -7.16 2.84 6.00; -7.17 2.85 8.30; -5.69 1.31 8.55; -5.66 1.34 10.90; -7.12 2.85 10.47; -7.18 2.81 12.82; -5.68 1.31 13.18; -5.80 1.14 15.33; -7.19 2.82 15.12; -5.68 -1.79 6.37; -7.16 -0.25 6.00; -7.17 -0.23 8.30; -5.69 -1.77 8.55; -5.67 -1.78 10.89; -7.19 -0.23 10.65; -7.17 -0.21 13.19; -5.68 -1.83 13.07; -5.80 -1.70 15.14; -7.12 -0.42 16.22; -8.65 1.29 6.37; -1.23 -0.25 6.00; -1.23 -0.23 8.30; -8.65 1.31 8.55; -8.67 1.41 10.85; -1.27 -0.20 10.48; -1.22 -0.30 12.82; -8.64 1.29 13.08; -8.68 1.16 15.37; -1.19 -0.27 15.10; -8.65 -1.79 6.37; -1.23 2.84 6.00; -1.23 2.85 8.30; -8.65 -1.77 8.55; -8.63 -1.86 10.86; -1.21 2.85 10.68; -1.23 2.87 13.17; -8.67 -1.80 13.03; -8.64 -1.65 15.19; -1.29 2.79 16.19"}, "notes_on_the_results": {"warnings": ["In the film's middle, bonds have changed by 0.09 Å rms and the spacing by +1.3%. So it is no longer quite the named crystal."]}, "run_times": ["structure search with the learned potential PET-MAD and D3 (180 atoms): 429 s on 16 vCPUs (Intel Xeon).", "r²SCAN+rVV10 relaxation of the stack in our DFT code (180 atoms): 2,025 s on 32 vCPUs (AMD EPYC).", "r²SCAN+rVV10 gating of the stack with frozen ions in our DFT code (180 atoms): 1,090 s on 32 vCPUs (AMD EPYC).", "r²SCAN+rVV10 gating of the stack with relaxed ions in our DFT code (180 atoms): 7,846 s on 60 vCPUs (Intel Xeon).", "r²SCAN+rVV10 dielectric response of the bulk crystal in our DFT code (3 atoms): 16 s on 16 vCPUs (AMD EPYC)."]}